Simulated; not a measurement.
{"fragment": "HCl", "formula": "HCl", "covered_by": "O*, 21 in the cell, or 13.7 a nm²", "face": "NbSi₂(10-12)", "about": "Part of a network of reactions for the thermal atomic layer deposition of NbSi2 on itself. The slab was cut from the crystal at rev-vdW-DF2's lattice (a = 4.810, c = 6.607 Å), and is 7.6 Å thick, with its lowest 52% of atoms held and Si outermost. In rev-vdW-DF2 it had the lowest surface energy, by only 1 to 3%, of 24 endings of 6 low-index faces that aren't polar, each in its smallest cell, at chemical potentials midway between those of the film's equilibria with its two neighbouring solids. In rev-vdW-DF2's tests of this slab with Cl, CO and an adatom, a finer k-mesh than the energies' moved an energy of adsorption by up to 0.006 eV (0.5%), a wider cell (where the site was the same) by 0.01 eV (1.0%), and more held layers by 0.03 eV (2.5%), where the percentages are of those energies' mean size.", "method": "Plane-wave PAW DFT in our DFT code. rev-vdW-DF2 made the structures and vibrations, from starts that learned potentials proposed, and r²SCAN+rVV10, optB88-vdW and RPBE are single points on those structures. optB88-vdW is close kin to rev-vdW-DF2, so their agreement shows little. RPBE has no dispersion, so it binds large fragments too weakly, to the slab and to each other. A star marks what is adsorbed. Energies are electronic, with no zero-point energy unless they say so. PET-MAD ran with D3 dispersion. The slab is Nb27Si60, with its lowest 45 atoms held, in a cell of 1.53 nm² by 25 Å, with a dipole correction. Its k-mesh is 2×2 shifted for structures and 3×3 shifted for energies, which are extrapolated from a Gaussian smearing of 0.2 eV. Each energy had a search for lower electronic states. rev-vdW-DF2's also tested for a magnet, and the other methods have spin only where it found one. In a bond or a structure the slab's atoms are marked (s) and the layer's (l), and z is from the slab's highest atom under the layer alone. Atoms count as bonded within 1.22 times the sum of their covalent radii plus 0.1 Å, and hollows of different stacking aren't told apart. Wavenumbers are with the slab held still, so by the reduced mass the stretch of a bond to one of its atoms is too low, by up to about half where that atom is much the lighter. The layer is held still too, so the stretch of a heavy atom's bond to one of its light atoms can be several times too low. The layer's copies are spectators, and whatever the equation names is added to them. Every structure has that same count, which stay whole on the slab but are arranged anew, and its energy is taken against the layer alone, as its own search arranged it, which needn't be the lowest way. What is added can squeeze the spectators into the rest of a small cell, which can cost more than on a wide face at this coverage. Only a metal atom that is added, bare or in a complex, may bond to spectators, and not if one of its ligands is their like. Any other bond to one counts as another species, and so as another step. Whether such a layer would form, or last at a process's temperature, isn't tested here.", "the_layer_alone_in_rev-vdW-DF2": {"copies_by_their_bonds": {"O to 2 Si": 8, "O to 2 Nb and 1 Si": 6, "O to 1 Nb and 2 Si": 4, "O to 1 Nb and 1 Si": 3}, "copies_under_a_slab_atom": 2, "it_rebuilds_the_face": "It moves atoms of the slab by up to about 1.3 Å."}, "known_errors": ["Against 9 binding energies of H, O and small molecules on Ru, Rh and Ir, derived from measurements, the mean absolute error was 0.33 eV (29% of the mean size) in rev-vdW-DF2, 0.49 (43%) in r²SCAN+rVV10, 0.33 (29%) in optB88-vdW and 0.29 (25%) in RPBE. In rev-vdW-DF2, all of them were too strong. RPBE's error is mostly that of NH₃ and two alkanes, which it binds too weakly or not at all. In rev-vdW-DF2, 7 differences between them of over 0.2 eV (0.61 on average) were 25% off, and 100% had the right sign. So rev-vdW-DF2 missed our pass mark (0.2 eV and 25%, with differences under 50% off and 85% right in sign). Trends between faces are barely tested. No measured case had a halogen, a precursor or a large ligand, or was on Mo or a compound.", "That check is of clean faces. Among spectators only two values were checked, water's binding among O on Ru and CO's barrier to burning among O on Rh (with 0.44 of a layer, against the measured 0.5), and the mean absolute error was 0.18 eV (20% of the mean size) in rev-vdW-DF2, 0.33 (37%) in r²SCAN+rVV10, 0.18 (21%) in optB88-vdW and 0.27 (30%) in RPBE. These are too few for a pass.", "A lower arrangement may exist. A fragment that is no step's reactant has seldom had such a start.", "Of 161 random states and tops on covered faces, a search twice as long from another seed found one lower by over 0.1 eV for 29 (18%), by 1.12 eV at most, and only a higher one for 25. It found one for 1 of the 2 that had none.", "In 14 random cases with no spin in the narrower cells, VASP's r²SCAN+rVV10 gave the saddles' heights over their two ends within 0.008 eV of this program's on average (1.0% of their mean size), and 0.04 eV at worst."], "search": "The learned potential PET-MAD relaxed 118 starts, and then 64 changes to the lowest. Some were set aside, as it bonded to a spectator (46 starts); it broke up (10 starts); one of the slab's atoms left its site (1 start). Another learned potential relaxed the lowest again. DFT relaxed 4 of the proposed structures.", "reaction": "HCl(g) → HCl*", "its_energy_eV": {"covered": {"rev-vdW-DF2": -0.25, "r²SCAN+rVV10": -0.27, "optB88-vdW": -0.3, "RPBE": 0.0, "range": "0.30 eV, 146% of their mean size (0.05 eV without RPBE)", "signs": "too near zero to tell"}, "clean": {"rev-vdW-DF2": -0.23, "r²SCAN+rVV10": -0.23, "optB88-vdW": -0.27, "RPBE": 0.02}}, "in_rev-vdW-DF2": {"bonded": "it lies clear of the slab", "bonded_on_the_clean_face": "no bond to the slab", "bonds_to_the_slab_Å": "none, and the nearest contact is 3.01 Å", "own_bonds_Å": {"Cl1–H2": 1.3}, "bader_charge_e": -0.01, "bader_charges_e": {"Cl1": -0.32, "H2": 0.31}, "work_function_eV": {"the_layer_alone": 5.8, "with_it": 5.99}, "wavenumbers_cm-1": "15 31 74 298 384 2712", "to_the_nearest_spectators_Å": ["H2–O(l) 2.10", "Cl1–O(l) 3.31", "H2–O(l) 3.82"], "structure_Å": "Cl1 0.00 0.00 2.94; H2 -1.05 0.10 2.17; O(l) -2.47 -0.53 0.75; O(l) 0.03 0.55 -0.32; O(l) -2.75 1.55 -0.93"}, "doubts": ["Some of these results are doubtful; see the notes after them."], "notes_on_the_results": {"doubts": ["HCl*, with the layer, moves an atom of the slab by about 1.27 Å, so it doesn't simply lie on the face as that was cut.", "In rev-vdW-DF2 2 of 4 starts of HCl* didn't stay as they were. The lowest of those became Cl* + H*, 1.14 eV below the given state, which may be short-lived."]}, "run_times": ["a search for a fragment's layers with the learned potential PET-MAD (123 atoms): 10,681 s on 16 vCPUs (AMD EPYC).", "anneals by molecular dynamics, and relaxations with a learned potential, and not DFT (108 atoms): 64 s on one shared H100.", "relaxations with a learned potential, and not DFT, 2 runs (108 to 110 atoms): 1 to 4 s each on one shared H100.", "rev-vdW-DF2 relaxation of a slab in our DFT code, 9 runs (108 to 110 atoms): 70 to 296 s each on 16 vCPUs (AMD EPYC).", "rev-vdW-DF2 single point on a slab in our DFT code, with a search for lower electronic states, 6 runs (108 to 110 atoms): 43 to 569 s each on 16 vCPUs (AMD EPYC, Intel Xeon).", "a search for a fragment's poses with the learned potential PET-MAD (89 atoms): 146 s on 16 vCPUs (AMD EPYC).", "a search for a fragment's poses among spectators with the learned potential PET-MAD (110 atoms): 1,078 s on 16 vCPUs (AMD EPYC).", "r²SCAN+rVV10 single point on a slab in our DFT code, with a search for lower electronic states, 3 runs (108 to 110 atoms): 184 to 260 s each on 16 vCPUs (AMD EPYC, Intel Xeon).", "optB88-vdW single point on a slab in our DFT code, with a search for lower electronic states, 3 runs (108 to 110 atoms): 66 to 148 s each on 16 vCPUs (AMD EPYC, Intel Xeon).", "RPBE single point on a slab in our DFT code, with a search for lower electronic states, 3 runs (108 to 110 atoms): 41 to 104 s each on 16 vCPUs (AMD EPYC, Intel Xeon).", "rev-vdW-DF2 force constants of an adsorbate by finite differences in our DFT code (110 atoms): 516 s on 16 vCPUs (Intel Xeon)."]}